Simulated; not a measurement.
{"step": "TaF5* → TaF4* + F*", "covered_by": "H*, 21 in the cell, or 13.8 a nm²", "face": "TaSi₂(10-12)", "about": "Part of a network of reactions for the thermal atomic layer deposition of TaSi2 on itself. The slab was cut from the crystal at rev-vdW-DF2's lattice (a = 4.800, c = 6.586 Å), and is 7.6 Å thick, with its lowest 52% of atoms held and Si outermost. In rev-vdW-DF2 it had the lowest surface energy of 24 endings of 6 low-index faces that aren't polar, each in its smallest cell, at chemical potentials midway between those of the film's equilibria with its two neighbouring solids. In rev-vdW-DF2's tests of this slab with Cl, CO and an adatom, a finer k-mesh than the energies' moved an energy of adsorption by up to 0.009 eV (0.6%), a wider cell (where the site was the same) by 0.01 eV (0.7%), and more held layers by 0.06 eV (3.8%), where the percentages are of those energies' mean size.", "method": "Plane-wave PAW DFT in our DFT code. rev-vdW-DF2 made the structures and vibrations, from starts that learned potentials proposed, and r²SCAN+rVV10, optB88-vdW and RPBE are single points on those structures. optB88-vdW is close kin to rev-vdW-DF2, so their agreement shows little. RPBE has no dispersion, so it binds large fragments too weakly, to the slab and to each other. A star marks what is adsorbed. Energies are electronic, with no zero-point energy unless they say so. PET-MAD ran with D3 dispersion. The slab is Ta27Si60, with its lowest 45 atoms held, in a cell of 1.53 nm² by 25 Å, with a dipole correction. Its k-mesh is 2×2 shifted for structures and 3×3 shifted for energies, which are extrapolated from a Gaussian smearing of 0.2 eV. Each energy had a search for lower electronic states. rev-vdW-DF2's also tested for a magnet, and the other methods have spin only where it found one. In a bond or a structure the slab's atoms are marked (s) and the layer's (l), and z is from the slab's highest atom under the layer alone. Atoms count as bonded within 1.22 times the sum of their covalent radii plus 0.1 Å, and hollows of different stacking aren't told apart. Wavenumbers are with the slab held still, so by the reduced mass the stretch of a bond to one of its atoms is too low, by up to about half where that atom is much the lighter. The layer is held still too, so the stretch of a heavy atom's bond to one of its light atoms can be several times too low. The layer's copies are spectators, and whatever the equation names is added to them. Every structure has that same count, which stay whole on the slab but are arranged anew, and its energy is taken against the layer alone, as its own search arranged it, which needn't be the lowest way. What is added can squeeze the spectators into the rest of a small cell, which can cost more than on a wide face at this coverage. Only a metal atom that is added, bare or in a complex, may bond to spectators, and not if one of its ligands is their like. Any other bond to one counts as another species, and so as another step. Whether such a layer would form, or last at a process's temperature, isn't tested here. Each reactant and product is at its lowest found, in a cell of its own with the whole layer. But TaF5* was sought by landing the free molecule, so a lower form may lie behind a barrier. A path may pass through such a form, and the values still count from the given one.", "the_layer_alone_in_rev-vdW-DF2": {"copies_by_their_bonds": {"H to 1 Si and 1 Ta": 13, "H to 1 Si": 7, "H to 2 Ta": 1}}, "search": "The learned potential PET-MAD began 18 scans and 40 guesses with the bonds half made, tried tops in 80 further arrangements of the spectators, and refined the lowest. DFT tried 3 of its lowest paths, and a lower one may exist. Moves between sites, of the spectators too, are taken to be faster than the step.", "known_errors": ["Against 15 barriers of small molecules on Ru, Rh, Ir and NiAl, derived from measurements (three are those of functionals that match molecular beams, one of them RPBE), the mean absolute error was 0.41 eV (46% of the mean size) in rev-vdW-DF2, 0.50 (55%) in r²SCAN+rVV10, 0.35 (39%) in optB88-vdW and 0.16 (18%) in RPBE. On average rev-vdW-DF2 put the 7 from the gas 0.56 eV (77%) too low, the 5 splittings on the surface 0.29 eV (31%) too low and the 3 recombinations 0.28 eV (22%) too high. In rev-vdW-DF2, 29 differences between them of over 0.2 eV (0.87 on average) were 58% off, and 86% had the right sign. So rev-vdW-DF2 missed our pass mark (0.2 eV and 25%, with differences under 50% off and 85% right in sign). RPBE met it. Trends between faces are barely tested. No measured case had a halogen, a precursor or a large ligand, or was on Mo or a silicide.", "In all 26 whole reactions that were checked against tabulated enthalpies (of metal halides, carbonyls and RuO₄), all four methods put the way from the gaseous precursor to the film too far uphill, by a mean 1.6 to 1.9 eV a molecule (47% to 57% of the mean size). Their spread doesn't show this error, and how it's shared among the steps is unknown.", "That check is of clean faces. Among spectators only two values were checked, water's binding among O on Ru and CO's barrier to burning among O on Rh (with 0.44 of a layer, against the measured 0.5), and the mean absolute error was 0.18 eV (20% of the mean size) in rev-vdW-DF2, 0.33 (37%) in r²SCAN+rVV10, 0.18 (21%) in optB88-vdW and 0.27 (30%) in RPBE. These are too few for a pass.", "A lower arrangement may exist. A fragment that is no step's reactant has seldom had such a start.", "Of 161 random states and tops on covered faces, a search twice as long from another seed found one lower by over 0.1 eV for 29 (18%), by 1.12 eV at most, and only a higher one for 25. It found one for 1 of the 2 that had none.", "In 14 random cases with no spin in the narrower cells, VASP's r²SCAN+rVV10 gave the saddles' heights over their two ends within 0.008 eV of this program's on average (1.0% of their mean size), and 0.04 eV at worst."], "outcome": "The top is a saddle that was converged on DFT's forces, with a negative curvature along its mode. DFT relaxations from its two sides gave the structures before and after it. Those could stop at 0.05 eV/Å, so either may be a shelf and no true minimum.", "top_above_the_reactants_eV": {"covered": {"rev-vdW-DF2": 0.87, "r²SCAN+rVV10": 0.78, "optB88-vdW": 0.88, "RPBE": 1.18, "range": "0.40 eV, 43% of their mean size (0.10 eV without RPBE)"}, "clean": {"rev-vdW-DF2": 0.41, "r²SCAN+rVV10": 0.42, "optB88-vdW": 0.45, "RPBE": 0.64}}, "top_above_the_free_molecule_eV": {"covered": {"rev-vdW-DF2": 0.29, "r²SCAN+rVV10": 0.1, "optB88-vdW": 0.16, "RPBE": 1.18, "range": "1.08 eV, 250% of their mean size (0.19 eV without RPBE)", "signs": "agree"}, "clean": {"rev-vdW-DF2": -0.31, "r²SCAN+rVV10": -0.5, "optB88-vdW": -0.41, "RPBE": 0.7}}, "rise_of_the_top_from_the_clean_face_eV": {"rev-vdW-DF2": 0.6, "r²SCAN+rVV10": 0.6, "optB88-vdW": 0.56, "RPBE": 0.48, "range": "0.12 eV, 21% of their mean size (0.04 eV without RPBE)", "signs": "agree"}, "entrance": "PET-MAD pressed the molecule through the layer onto the slab and lifted it off in several ways, and DFT relaxed only the highest point of the lowest one or two, with the height of its centre held and springs that keep its bonds from stretching far, which can raise it. A point whose layer then moved by over 0.8 Å is passed over, so the easiest way in may be lower. It lay 2.9 Å from the slab, and at -0.01 eV against the free molecule in rev-vdW-DF2. So no clear barrier over the gas was seen, but the potential may hide one further in. In rev-vdW-DF2 it takes 1.2 eV/Å to hold it there, so it's on a steep slope, and the top lies elsewhere.", "rates": {"about": "By transition-state theory, at kT/h over the highest in free energy of the top and the two sides, with no tunnelling, diffusion or count of equivalent paths. Where two fragments meet, a constant is per site, and is to be multiplied by both coverages. The adsorbate's atoms vibrate harmonically on a rigid slab, with imaginary modes and those under 50 cm⁻¹ raised to that, which understates the entropy of what is loosely bound. They leave out the layer's own vibrations and the entropy of its arrangements. The products apart have no energy here, so no rise to them is counted.", "°C": [200, 300, 400], "forward": {"rev-vdW-DF2_zero_point_change_to_the_top_eV": -0.01, "rev-vdW-DF2_prefactor_over_the_top_at_300_°C_per_s": "9.4e+11", "log10_rate_constant_per_s": {"rev-vdW-DF2": [2.8, 4.4, 5.5], "r²SCAN+rVV10": [3.8, 5.2, 6.2], "optB88-vdW": [2.7, 4.3, 5.5], "RPBE": [-0.5, 1.7, 3.2], "range": [4.3, 3.5, 3.0], "range_without_RPBE": [1.1, 0.9, 0.7]}}, "from_the_gas": {"about": "Of an ideal gas that is trapped at every collision, and then either leaves or takes this step, on 15 sites a nm². It assumes a free way to where the path begins, which may be a ready hole in the layer, so the real chance may be orders of magnitude lower.", "collisions_per_site_and_s_at_10_Pa": [4900.0, 4400.0, 4100.0], "log10_chance_per_collision_if_the_way_in_is_free": {"rev-vdW-DF2": [-7.9, -7.1, -6.6], "r²SCAN+rVV10": [-5.9, -5.5, -5.2], "optB88-vdW": [-6.5, -6.0, -5.6], "RPBE": [-17.3, -14.9, -13.2], "range": [11.4, 9.4, 8.0], "range_without_RPBE": [2.0, 1.6, 1.4]}}}, "in_rev-vdW-DF2": {"apart": {"TaF5*": "no bond to the slab; Ta to a spectator's H"}, "along_the_path": {"before": {"eV_against_the_top_on_the_structures_mesh": -0.58, "parting_Ta1–F3_Å": 1.9, "bonded": "Ta to 1 Si"}, "top": {"eV_against_the_top_on_the_structures_mesh": 0.0, "parting_Ta1–F3_Å": 2.96, "bonded": "Ta to 1 Si; F to 1 Si"}, "after": {"eV_against_the_top_on_the_structures_mesh": -0.22, "parting_Ta1–F3_Å": 3.95, "bonded": "Ta to 1 Si and 1 Ta; F to 1 Si; Ta to a spectator's H"}}, "at_the_top": {"bonds_to_the_slab_Å": {"Ta1–Si(s)": [2.66], "F3–Si(s)": [1.68]}, "own_bonds_Å": {"Ta1–F2": 1.89, "Ta1–F4": 1.89, "Ta1–F5": 1.86, "Ta1–F6": 1.86}, "bader_charge_e": -0.8, "bader_charges_e": {"Ta1": 2.64, "F2": -0.66, "F3": -0.88, "F4": -0.66, "F5": -0.62, "F6": -0.61}, "work_function_eV": {"the_layer_alone": 4.7, "with_it": 4.92}, "wavenumbers_cm-1": "28i 26 29 89 97 108 119 140 168 178 202 217 241 521 612 625 666 668", "to_the_nearest_spectators_Å": ["F3–H(l) 2.56", "F3–H(l) 2.56", "F4–H(l) 2.60"], "structure_Å": "Ta1 0.00 0.00 2.13; F2 -1.81 -0.53 1.98; F3 0.15 -2.63 0.77; F4 1.80 0.52 1.85; F5 -0.45 1.65 2.87; F6 0.50 -1.42 3.23; Si(s) -0.06 0.06 -0.53; Si(s) -0.46 -2.26 -0.75; H(l) -0.71 -4.75 -0.37; H(l) 2.64 -3.21 0.74; H(l) 2.68 0.50 -0.59"}}, "notes": ["TaF5* is bound differently on the clean face (Ta to 1 Si; F to 1 Ta), so the two faces' values are of unlike states."], "run_times": ["a search for a fragment's layers with the learned potential PET-MAD (123 atoms): 3,215 s on 16 vCPUs (AMD EPYC).", "anneals by molecular dynamics, and relaxations with a learned potential, and not DFT (108 atoms): 115 s on one shared H100.", "relaxations with a learned potential, and not DFT (108 atoms): 1 s on one shared H100.", "rev-vdW-DF2 relaxation of a slab in our DFT code, 5 runs (108 atoms): 78 to 317 s each on 16 vCPUs (AMD EPYC, Intel Xeon).", "rev-vdW-DF2 single point on a slab in our DFT code, with a search for lower electronic states, 4 runs (108 to 114 atoms): 21 to 632 s each on 16 vCPUs (AMD EPYC, Intel Xeon).", "a search for a fragment's poses with the learned potential PET-MAD (93 atoms): 420 s on 16 vCPUs (AMD EPYC).", "a search for a step's saddles with the learned potential PET-MAD, 2 runs (93 to 114 atoms): 500 to 2,056 s each on 16 vCPUs (AMD EPYC, Intel Xeon).", "a search for a fragment's poses among spectators with the learned potential PET-MAD (114 atoms): 1,419 s on 16 vCPUs (AMD EPYC).", "rev-vdW-DF2 search for a saddle and its ends in our DFT code, with the learned potential PET-MAD choosing the steps (114 atoms): 2,452 s on 16 vCPUs (Intel Xeon).", "r²SCAN+rVV10 single point on a slab in our DFT code, with a search for lower electronic states, 2 runs (108 to 114 atoms): 430 to 739 s each on 16 vCPUs (Intel Xeon).", "optB88-vdW single point on a slab in our DFT code, with a search for lower electronic states, 2 runs (108 to 114 atoms): 118 to 139 s each on 16 vCPUs (Intel Xeon).", "RPBE single point on a slab in our DFT code, with a search for lower electronic states, 2 runs (108 to 114 atoms): 51 to 408 s each on 16 vCPUs (AMD EPYC, Intel Xeon).", "rev-vdW-DF2 force constants of an adsorbate by finite differences in our DFT code (114 atoms): 1,171 s on 16 vCPUs (Intel Xeon)."]}